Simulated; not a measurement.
{"formula": "RbMnSbCl6", "space_group": "P312", "property": "relaxed structure and formation energy", "method": {"name": "r²SCAN+U+rVV10 (U = 1.7 eV on Mn)", "program": "dft", "known_error": "On oxides and halides with a U in our tests, it missed measured formation enthalpies by 0.03 eV per atom and volumes by 2% on average. Its competing phases and elements may have used any of our builds. Put on one zero, their energies agreed within 0.13 meV per atom in nine of ten, but about one magnetic run in fifty ended in another state."}, "notes": ["A learned potential took the relaxation's first steps, and DFT finished it. No distortion of lower symmetry was looked for, except any that an order of spins or orbitals brings, so the crystal may be unstable against one.", "The values with spin–orbit coupling rest on a further run, with no atom moved and the spins started along c. All the others leave it out.", "The hull is built from a list of measured and predicted phases of these elements, in the same method. Most of those were relaxed by a learned potential and then loosely by DFT, which in a few left the potential's cell as it was.", "The energies of the metals with a U, and of O₂, F₂ and Cl₂, each have a shift that is fitted to measured formation enthalpies.", "The formation energy is relative to bcc Rb, Mn's fitted energy, rhombohedral Sb and Cl₂'s fitted energy.", "Our list of phases has no other structure of this formula, so none was compared.", "Its gap is called direct or indirect in the zone of the magnetic cell, which is twice as large as the crystal's primitive cell and folds its bands.", "In our tests on five chlorides and bromides, the gap in r²SCAN with a U was up to 1.5 eV too narrow.", "With spin–orbit coupling a gap in r²SCAN+U+rVV10 is usually too narrow, so it needn't be nearer the real one than the gap without.", "r²SCAN+U+rVV10 can choose the wrong magnetic order, or give one to a crystal that really has none."], "caution": "Some of these results are doubtful; see the notes after them.", "structure": {"cell": {"a": 6.77, "c": 7.025}, "sites": [["Rb", "1a", 0, 0, 0], ["Mn", "1d", "1/3", "2/3", 0.5], ["Sb", "1f", "2/3", "1/3", 0.5], ["Cl", "6l", 0.0132, 0.3792, 0.7118]], "relaxed_in": "r²SCAN+U+rVV10 (U = 1.7 eV on Mn)", "before_relaxation": {"source": "a calculated one from the Alexandria database", "space_group": "P312", "cell": {"a": 6.854, "c": 7.309}, "sites": [["Rb", "1a", 0, 0, 0], ["Mn", "1d", "1/3", "2/3", 0.5], ["Sb", "1f", "2/3", "1/3", 0.5], ["Cl", "6l", 0.0144, 0.3821, 0.7031]]}}, "values": {"formation_energy_eV_per_atom": -1.483, "energy_above_hull_meV_per_atom": 43, "band_gap_eV": 3.75, "gap_is_direct": true, "least_direct_gap_eV": 3.75, "density_g_per_cm3": 2.83, "volume_Å3_per_atom": 30.98, "magnetic_order": "antiferromagnetic", "kind_of_order_is_decided_in_this_method": false, "net_moment_μB_per_formula_unit": 0.0, "formation_energy_with_spin_orbit_eV_per_atom": -1.478, "band_gap_with_spin_orbit_eV": 3.44, "dimensions_of_bonding": 3, "is_polar": false, "nearest_neighbours_Å": {"Mn–Cl": 2.55, "Sb–Cl": 2.66, "Rb–Cl": 3.24}, "neighbours": {"Rb": "6 Cl at 3.24 Å [RbCl₆ octahedron, angles 85 to 97°]", "Mn": "6 Cl at 2.55 Å [MnCl₆ octahedron, angles 85 to 97°]", "Sb": "6 Cl at 2.66 Å [SbCl₆ octahedron, angles 80 to 97°]", "Cl": "1 Mn at 2.55 Å, 1 Sb at 2.66 Å (Mn–Cl–Sb 97°) and 1 Rb at 3.24 Å"}, "shortest_distances_of_other_pairs_Å": {"Mn–Sb": 3.91}, "lowest_mixture_of_other_formulas": [{"formula": "RbSb4Cl13", "space_group": "I-4", "share_of_atoms": 0.5, "formation_energy_eV_per_atom": -1.169, "structure_is_by_analogy": true}, {"formula": "RbMnCl3", "space_group": "P6_3/mmc", "share_of_atoms": 0.417, "formation_energy_eV_per_atom": -1.933, "structure_is_from": "the Materials Project"}, {"formula": "MnCl2", "space_group": "R-3m", "share_of_atoms": 0.083, "formation_energy_eV_per_atom": -1.635, "structure_is_from": "the Materials Project"}], "energy_above_that_mixture_meV_per_atom": 43}, "notes_on_the_results": {"notes": ["The lowest orders that were compared lie within 1 meV per magnetic atom of each other, so in this method the crystal would order only below about 10 K, if at all, unless other pairs of spins couple more strongly.", "Through its 6 Cl, Mn shares edges with 3 Sb. Through its 6 Cl, Sb shares edges with 3 Mn. That count leaves out Rb.", "The magnetic order is undecided, since the lowest states are too close to rank with confidence.", "The gap depends on the order: in r²SCAN+U+rVV10 and on the same k-points, another state, with a net moment of 5.0 μB per formula unit, has a gap that is 0.06 eV narrower.", "Occupations of the d shells' natural orbitals, out of 1 for each spin, with U = 1.7 eV on Mn: Mn, majority 1.00 × 3, 0.99 × 2 and minority 0.09 × 2, 0.03 × 2, 0.02."]}, "run_times": {"relaxation_and_ground_state": ["The learned potential PET-OMat, first guess at the structure, which DFT may not use (9 atoms): 17 s on 4 vCPUs (AMD EPYC).", "r²SCAN+U+rVV10 single point, 7 runs (spin-polarised): from 13 s (9 atoms, 3×3×3 k-mesh, light settings) to 33 s (9 atoms, 150 k-points) on 4 vCPUs (Intel Xeon), summing to 2.2 min.", "r²SCAN+U+rVV10 single point, 2 runs (spin-polarised): 6 s (9 atoms, 192 k-points) and 23 s (18 atoms, 96 k-points) on 16 vCPUs (AMD EPYC).", "r²SCAN+U+rVV10 relaxation (9 atoms, 4×4×4 k-mesh, spin-polarised, 6 steps): 20 s on 16 vCPUs (Intel Xeon).", "r²SCAN+U+rVV10 single point with band energies, 3 runs (18 atoms, spin-polarised): from 11 s (12 k-points, bands at 12 k-points) to 82 s (96 k-points, bands at 51 k-points) on 16 vCPUs, summing to 2.0 min.", "r²SCAN+U+rVV10+SOC single point with band energies, 2 runs (18 atoms, 12 k-points): 19 s (bands at 12 k-points) and 25 s (with a search for the band edges over many further k-points) on 16 vCPUs (AMD EPYC).", "Together these used 67 vCPU-minutes."]}}